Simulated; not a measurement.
{"formula": "SrGaF5", "space_group": "C2/c", "property": "phonon spectrum", "method": {"name": "harmonic phonons by finite displacements in r²SCAN", "program": "The DFT code for the forces and phonopy 4.13 for the interpolation, with our own scripts for the force constants and sums", "known_error": "In our tests of r²SCAN on insulators without moments, the highest optical frequency at Γ, without any longitudinal shift, was typically 1.3% from the measured one (91 crystals) and the entropy at 298 K 1.2% (62), with nine in ten within about 6 and 4%, but one soft polar mode was 30% too low."}, "notes": ["The force constants are from frozen waves at 6 distinct wavevectors, on a superlattice that is at least 11 Å across.", "The LO–TO splitting is from Born charges and ε∞ found by perturbation theory with r²SCAN.", "The optical frequencies at Γ are without the shift of the longitudinal modes.", "The sums over the modes are given whether or not the crystal survives to each temperature, and leave out anharmonicity and thermal expansion.", "An instability between the calculated wavevectors could be missed, as could a weak one to a uniform strain.", "The Debye temperature is that of a Debye spectrum with the same mean frequency, and can lie far from the usual one, which rests on the sound waves.", "The dispersion's lines are in the reciprocal axes of the conventional cell, and run from Γ up to the wave that doubles the primitive cell. A point with * is interpolated, which is least sure for the lowest branches, and can make a real mode imaginary. At ζ = 0 the longitudinal modes have their shift for that direction.", "Wavevectors q are in the reciprocal axes of the conventional cell.", "The remaining notes are on the crystal's structure and ground state.", "The gap of a halide in r²SCAN is typically 25 to 35% too narrow, by our tests."], "values": {"has_imaginary_modes": false, "highest_frequency_cm-1": 663, "optical_frequencies_at_gamma_cm-1": [30, 48, 51, 97, 116, 121, 128, 147, 152, 158, 160, 162, 180, 188, 195, 196, 215, 242, 253, 259, 262, 262, 263, 270, 277, 292, 302, 312, 351, 376, 417, 420, 432, 477, 480, 576, 581, 592, 600], "highest_longitudinal_frequency_at_gamma_cm-1": 663, "frequencies_at_zone_boundary_cm-1": {"q = (1, 0, 0)": [25, 43, 46, 53, 63, 76, 97, 120, 124, 136, 146, 148, 156, 160, 161, 167, 188, 195, 197, 222, 243, 251, 252, 259, 262, 264, 264, 270, 315, 317, 335, 353, 375, 421, 432, 474, 478, 480, 586, 588, 591, 600], "q = (1/2, 1/2, 0)": [32, 54, 63, 72, 76, 86, 98, 103, 110, 133, 146, 151, 153, 159, 167, 169, 171, 194, 194, 207, 249, 252, 255, 271, 273, 275, 276, 276, 292, 320, 326, 340, 363, 405, 435, 439, 495, 516, 578, 580, 593, 627], "q = (0, 0, 1/2)": [42, 42, 68, 68, 71, 71, 110, 110, 113, 113, 136, 136, 151, 151, 180, 180, 197, 197, 217, 217, 235, 235, 262, 262, 270, 270, 283, 283, 306, 306, 350, 350, 409, 409, 432, 432, 478, 478, 588, 588, 602, 602], "q = (1/2, 1/2, 1/2)": [47, 68, 71, 71, 79, 89, 103, 113, 119, 119, 130, 135, 146, 147, 168, 174, 207, 209, 223, 225, 231, 232, 254, 258, 259, 264, 288, 291, 297, 299, 326, 340, 388, 396, 428, 433, 507, 510, 585, 586, 601, 602], "q = (1, 0, 1/2)": [58, 58, 69, 69, 84, 84, 120, 120, 125, 125, 134, 134, 144, 144, 165, 165, 200, 200, 218, 218, 229, 229, 255, 255, 271, 271, 297, 297, 313, 313, 319, 319, 402, 402, 446, 446, 480, 480, 583, 583, 606, 606]}, "dispersion_cm-1": {"(ζ, 0, 0)": {"ζ = 0": [0, 0, 0, 30, 48, 51, 97, 117, 121, 128, 147, 152, 158, 160, 162, 188, 195, 195, 215, 229, 242, 253, 259, 262, 262, 263, 270, 277, 302, 303, 312, 351, 376, 417, 420, 432, 477, 480, 576, 592, 600, 663], "ζ = 1/2*": [22, 31, 39, 54, 55, 73, 98, 115, 117, 130, 144, 152, 155, 161, 167, 178, 190, 195, 200, 219, 242, 252, 258, 259, 263, 265, 268, 283, 310, 312, 314, 348, 381, 433, 435, 438, 480, 481, 570, 580, 597, 645], "ζ = 1": [25, 43, 46, 53, 63, 76, 97, 120, 124, 136, 146, 148, 156, 160, 161, 167, 188, 195, 197, 222, 243, 251, 252, 259, 262, 264, 264, 270, 315, 317, 335, 353, 375, 421, 432, 474, 478, 480, 586, 588, 591, 600]}, "(0, ζ, 0)": {"ζ = 0": [0, 0, 0, 30, 48, 51, 97, 116, 121, 132, 147, 157, 158, 162, 180, 188, 195, 196, 196, 225, 246, 253, 259, 262, 262, 263, 270, 277, 292, 312, 317, 364, 376, 417, 420, 432, 480, 556, 576, 581, 592, 603], "ζ = 1/2*": [40, 47, 58, 68, 71, 85, 99, 107, 118, 136, 145, 150, 152, 159, 162, 165, 178, 194, 195, 208, 249, 251, 258, 259, 262, 265, 271, 282, 314, 317, 327, 344, 362, 419, 421, 434, 495, 543, 584, 585, 587, 600], "ζ = 1": [25, 43, 46, 53, 63, 76, 97, 120, 124, 136, 146, 148, 156, 160, 161, 167, 188, 195, 197, 222, 243, 251, 252, 259, 262, 264, 264, 270, 315, 317, 335, 353, 375, 421, 432, 474, 478, 480, 586, 588, 591, 600]}, "(0, 0, ζ)": {"ζ = 0": [0, 0, 0, 30, 48, 51, 103, 119, 121, 128, 147, 152, 160, 162, 176, 188, 191, 195, 197, 215, 242, 253, 259, 262, 262, 270, 277, 291, 302, 312, 351, 355, 376, 417, 420, 467, 477, 480, 576, 592, 600, 604], "ζ = 1/4*": [34, 37, 38, 47, 62, 63, 99, 116, 117, 134, 139, 141, 146, 168, 178, 179, 194, 199, 209, 212, 236, 252, 256, 264, 266, 270, 277, 289, 304, 310, 350, 354, 388, 416, 422, 456, 477, 478, 581, 591, 600, 604], "ζ = 1/2": [42, 42, 68, 68, 71, 71, 110, 110, 113, 113, 136, 136, 151, 151, 180, 180, 197, 197, 217, 217, 235, 235, 262, 262, 270, 270, 283, 283, 306, 306, 350, 350, 409, 409, 432, 432, 478, 478, 588, 588, 602, 602]}}, "density_of_states": {"bin_width_cm-1": 40, "percent_of_modes": [2, 10, 9, 12, 9, 8, 15, 8, 5, 3, 6, 1, 4, 0, 7, 2, 0]}, "mean_frequency_cm-1": 261, "mean_frequency_by_element_cm-1": {"Sr": 149, "Ga": 258, "F": 284}, "debye_temperature_of_the_mean_frequency_K": 502, "widest_gap_cm-1": 14, "branch_groups": [{"branches": 38, "range_cm-1": [0, 556], "kinetic_energy_percent": {"F": 70, "Sr": 16, "Ga": 14}}, {"branches": 4, "range_cm-1": [570, 663], "kinetic_energy_percent": {"F": 87, "Ga": 13}}], "zero_point_energy_meV_per_atom": 48.6, "vibrational_free_energy_meV_per_atom": {"50 K": 48, "100 K": 45, "200 K": 31, "298 K": 8, "600 K": -103, "1000 K": -307}, "vibrational_entropy_J_per_K_mol_atoms": {"50 K": 2.9, "100 K": 8.4, "200 K": 18.7, "298 K": 26.7, "600 K": 42.6, "1000 K": 55.0}, "isochoric_heat_capacity_J_per_K_mol_atoms": {"50 K": 5.1, "100 K": 11.3, "200 K": 18.3, "298 K": 21.3, "600 K": 23.9, "1000 K": 24.5}, "isochoric_specific_heat_at_298_K_J_per_g_K": 0.59, "mean_on_site_force_constant_N_per_m": {"Sr": 141, "Ga": 372, "F": 121}, "rms_displacement_along_one_axis_at_298_K_Å": {"Sr": 0.093, "Ga": 0.086, "F": 0.16}, "rms_displacement_along_one_axis_at_0_K_Å": {"Sr": 0.041, "Ga": 0.039, "F": 0.072}, "rms_displacement_by_axis_at_298_K_Å": {"Sr": {"a": 0.093, "b": 0.092, "c": 0.092}, "Ga": {"a": 0.089, "b": 0.083, "c": 0.086}, "F": {"a": 0.165, "b": 0.16, "c": 0.15}}}, "structure": {"cell": {"a": 9.259, "b": 6.655, "c": 7.779, "beta": 114.99}, "sites": [["Sr", "4e", 0, 0.4532, 0.25], ["Ga", "4a", 0, 0, 0], ["F", "4e", 0, 0.0619, 0.25], ["F", "8f", 0.0122, 0.2818, 0.9731], ["F", "8f", 0.2177, 0.0185, 0.6116]], "relaxed_in": "r²SCAN", "starting_structure": "a calculated one from the Open Quantum Materials Database"}, "ground_state": {"method": "r²SCAN", "program": "dft", "energy_above_hull_meV_per_atom": 34, "magnetic_order": "none"}, "notes_on_the_results": {"notes": ["The zone's boundary is listed only where a wave doubles the cell. The softest mode there has 39% of its kinetic energy on Sr, 33% on F and 29% on Ga, and moves the atoms mostly along c.", "The remaining notes are on the crystal's structure and ground state.", "The crystal lies 34 meV per atom above another structure of this formula, one built by analogy with a form of SrAlF₅, in space group P2_1/c."]}, "run_times": {"this_property": ["r²SCAN single point, 27 runs (14 atoms, 4×4×4 k-mesh): 14 to 20 s each on 4 vCPUs (AMD EPYC), summing to 8.2 min.", "r²SCAN single point, 81 runs (28 atoms, 32 k-points): 7 to 40 s each on 16 vCPUs, summing to 16 min.", "r²SCAN DFPT permittivity and Born charges with their ground state (14 atoms, 48 k-points, further k-points of its own for the field's response): 11 s on 16 vCPUs (AMD EPYC).", "phonopy, phonon spectrum and thermal properties from given force constants (14 atoms): 4 s on 4 vCPUs (AMD EPYC).", "phonopy, phonon density of states from given force constants (14 atoms): 3 s on 4 vCPUs (AMD EPYC).", "phonopy, phonon dispersion from given force constants (14 atoms): 2 s on 4 vCPUs (AMD EPYC).", "Together these used 4.8 vCPU-hours."]}}